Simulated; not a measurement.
{"formula": "Ti2AlB2", "space_group": "Cmmm", "property": "relaxed structure and formation energy", "method": {"name": "r²SCAN", "program": "dft", "known_error": "On alloys and other crystals with few anions or none in our tests, it missed measured formation enthalpies by 0.05 eV per atom and volumes by 1.5% on average. Its competing phases and elements may have used any of our builds. Put on one zero, their energies agreed within 0.13 meV per atom in nine of ten, but about one magnetic run in fifty ended in another state."}, "notes": ["A learned potential took the relaxation's first steps, and DFT finished it. No distortion of lower symmetry was looked for, except any that an order of spins or orbitals brings, so the crystal may be unstable against one.", "The hull is built from a list of measured and predicted phases of these elements, in the same method. Most of those were relaxed by a learned potential and then loosely by DFT, which in a few left the potential's cell as it was.", "In our tests the cohesive energies of 22 transition metals missed by 0.4 eV per atom on average, and a compound carries its elements' errors in proportion.", "The states at the Fermi level are averaged over about 0.1 eV.", "The formation energy is relative to ω-Ti (lower in r²SCAN than its usual form), fcc Al and α-rhombohedral B.", "Our list of phases has no other structure of this formula, so none was compared."], "structure": {"cell": {"a": 3.041, "b": 11.283, "c": 3.301}, "sites": [["Ti", "4i", 0, 0.144, 0], ["Al", "2c", 0.5, 0, 0.5], ["B", "4j", 0, 0.2897, 0.5]], "relaxed_in": "r²SCAN", "before_relaxation": {"source": "a calculated one from the Alexandria database", "space_group": "Cmmm", "cell": {"a": 3.047, "b": 11.328, "c": 3.312}, "sites": [["Ti", "4i", 0, 0.144, 0], ["Al", "2c", 0.5, 0, 0.5], ["B", "4j", 0, 0.2893, 0.5]]}}, "values": {"formation_energy_eV_per_atom": -0.823, "energy_above_hull_meV_per_atom": 24, "cohesive_energy_eV_per_atom": 5.89, "band_gap_eV": 0.0, "states_at_fermi_level_per_eV_per_atom": 0.33, "unenhanced_sommerfeld_coefficient_mJ_per_K2_per_mol_of_atoms": 0.78, "density_g_per_cm3": 4.23, "volume_Å3_per_atom": 11.32, "magnetic_order": "none", "dimensions_of_bonding": 3, "is_polar": false, "nearest_neighbours_Å": {"B–B": 1.76, "Ti–B": 2.33, "Al–B": 2.37}, "neighbours": {"Ti": "6 B (2 at 2.33 and 4 at 2.37 Å), 4 Al at 2.77 Å and 7 Ti at 2.83 to 3.30 Å", "Al": "2 B at 2.37 Å (180° apart), 8 Ti at 2.77 Å and 2 Al at 3.04 Å", "B": "2 B at 1.76 Å (119° apart), 6 Ti (2 at 2.33 and 4 at 2.37 Å) and 1 Al at 2.37 Å"}, "lowest_mixture_of_other_formulas": [{"formula": "TiB2", "space_group": "P6/mmm", "share_of_atoms": 0.6, "formation_energy_eV_per_atom": -1.115, "structure_is_from": "the Materials Project"}, {"formula": "TiAl", "space_group": "P4/mmm", "share_of_atoms": 0.4, "formation_energy_eV_per_atom": -0.444, "structure_is_from": "the Materials Project"}], "energy_above_that_mixture_meV_per_atom": 24}, "notes_on_the_results": {"notes": ["The relaxed crystal is itself among the listed phases, one from Alexandria.", "No lower state came from starting with parallel spins."]}, "run_times": {"relaxation_and_ground_state": ["The learned potential PET-MAD, first guess at the structure, which DFT may not use (5 atoms): 10 s on 4 vCPUs (AMD EPYC).", "r²SCAN single point, 5 runs (5 atoms): from 3 s (200 k-points, spin-polarised) to 10 s (1,728 k-points) on 4 vCPUs, summing to 27 s.", "r²SCAN relaxation (5 atoms, 672 k-points, 6 steps): 11 s on 16 vCPUs (AMD EPYC).", "r²SCAN single point with band energies (5 atoms, 864 k-points, bands at 600 k-points): 12 s on 4 vCPUs (Intel Xeon Platinum 8488C).", "Together these used 6.2 vCPU-minutes."]}}